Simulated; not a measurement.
{"formula": "BiCdS2Br", "space_group": "C2/m", "property": "point defect", "of": {"defect": "Bi vacancy"}, "method": {"name": "r²SCAN supercell at one k-point, searched from several starting structures in PBEsol, corrected for its size, and set against HSE06's band edges", "program": "VASP 6.6.1, with our DFT code for the band edges and the permittivity, and pydefect 0.10.1 for the correction"}, "notes": ["Charges from +3 to −3 were calculated, in a supercell of 50 atoms whose images lie 9.7 Å apart. There, at one mean-value k-point, away from Γ, VASP relaxed 50 defect structures with PBEsol, and then, with r²SCAN, the best at each charge that the defect held. A relaxation stops, often at its first step in the second functional, once it is predicted to gain under 4 meV more in the first or 8 meV in the second, and that gain is counted. One that runs out of steps may have up to 50 meV left. The size correction (after Kumagai and Oba) uses a static permittivity of 15 to 53 by axis.", "At a charge of −1 or above, the vacancy's holes can bond the anions around it in many ways. So further starting structures brought those anions together, or moved one towards the empty site. The most promising new structures, if any, were also relaxed in r²SCAN, and count where it finds them clearly lower. A still lower one isn't ruled out.", "The remaining notes are on the crystal's structure and ground state.", "Without spin–orbit coupling, the gap in r²SCAN of a compound of Pb, Bi or Po can be far wider than the real one, as it is in PbTe and Bi₂Te₃.", "With spin–orbit coupling a gap in r²SCAN is usually too narrow, so it needn't be nearer the real one than the gap without."], "values": {"host_band_gap_eV": 2.58, "stable_charges": [3, 1, -3], "transition_levels": [{"charges": "+3/+1", "above_valence_band_eV": 0.57, "below_conduction_band_eV": 2.01}, {"charges": "+1/-3", "above_valence_band_eV": 1.33, "below_conduction_band_eV": 1.25}], "formation_energy_with_fermi_level_at_valence_band_top_eV": {"+3": -0.08, "+2": 0.61, "+1": 1.06, "0": 3.13, "-1": 3.87, "-2": 5.25, "-3": 6.38}, "formation_energy_with_fermi_level_in_mid_gap_eV": 2.35, "growth_for_these_energies": {"favours_the_defect": "most", "chemical_potentials_from_elements_at_0_K_eV": {"Bi": -0.48}, "in_equilibrium_with": ["Br₂ gas at 1000 K and 1 bar", "solid CdS from the Materials Project", "solid Bi₂S₃ from the Materials Project"]}, "opposite_growth": {"chemical_potentials_from_elements_at_0_K_eV": {"Bi": 0.0}, "in_equilibrium_with": ["elemental Bi"], "adds_to_formation_energy_eV": 0.48}, "capture_of_a_carrier": {"charge_before": -2, "captures": "electron", "zero_phonon_line_eV": 1.45, "relaxation_energy_eV": 0.91, "mean_phonon_energy_meV": 18, "huang_rhys_factor": 50.5, "classical_barrier_to_nonradiative_capture_eV": 0.08, "emission_peak_if_radiative_eV": 0.54, "emission_width_at_300_K_eV": 0.52}}, "structure": {"cell": {"a": 13.073, "b": 4.03, "c": 9.656, "beta": 91.58}, "sites": [["Bi", "4i", 0.283, 0, 0.1941], ["Cd", "2a", 0, 0, 0], ["Cd", "2c", 0, 0, 0.5], ["S", "4i", 0.0812, 0, 0.7564], ["S", "4i", 0.3563, 0, 0.9464], ["Br", "4i", 0.3625, 0, 0.57]], "relaxed_in": "r²SCAN", "starting_structure": "a measured one from the Crystallography Open Database"}, "ground_state": {"method": "r²SCAN", "program": "our DFT code", "energy_above_hull_meV_per_atom": 0, "magnetic_order": "none"}, "notes_on_the_results": {"notes": ["Aligned by the mean electrostatic potential, HSE06's valence-band top lies 0.36 eV below r²SCAN's, and its conduction-band bottom 0.09 eV above r²SCAN's, whose gap is 2.13 eV with the supercell's settings. These values leave out spin–orbit coupling, which narrows the ground state's gap by 0.43 eV. Unless it is said below, a deep level stays put while those edges move, so its depth changes by that edge's shift.", "The level (+3/+1) takes more than one electron at once (negative U), and there the charge +2 lies 0.12 eV higher. The level (+1/−3) takes more than one electron at once (negative U), and there the charge 0 lies 0.75 eV higher, −1 lies 0.15 eV higher and −2 lies 0.20 eV higher.", "At a charge of −3, its 5 nearest S (at first 2.60 to 3.01 Å away) move about 0.05 Å outwards. At a charge of +1, one S atom nearby moves 2.4 Å, into the empty site, and then has 2 S at 2.09 Å. At a charge of +3, one S atom nearby moves 3.3 Å, into the empty site, and then has 3 S at 2.07 to 2.11 Å.", "At a charge of −1 it or the atoms near it can rearrange, but the best such structure that was found misses being stable by 0.15 eV where it comes nearest: one S atom nearby moves 1.4 Å towards the site, and then has 1 S at 2.11 Å and 1 Cd at 2.54 Å.", "At a charge of −2 the defect can capture an electron from the conduction-band bottom, which frees 1.45 eV. The atoms then move, by 6.4 amu^½ Å in mass-weighted distance, and give 0.91 eV to phonons, so the emission peaks at 0.54 eV. Of that relaxation, 0.22 eV is the correction for the cell's size, mostly for the ions' polarisation beyond it. The motion and its forces are only those within the cell. By the forces that set off that motion, the phonons' mean energy is 18 meV, and so the Huang–Rhys factor is 50. That makes the band 0.30 eV wide at half its height in the cold, and 0.52 eV at 300 K. The two states' parabolas cross 0.08 eV up, which is the classical barrier to capture without light. Any error in HSE06's gap passes into these energies. This capture is at the level (−2/−3), 1.13 eV above the valence-band top and 1.45 eV below the conduction-band bottom. That isn't among the levels above, since the state at a charge of −2 misses being stable by 0.20 eV where it comes nearest. In that state, with one unpaired electron and 68% of the atoms' spin on one S, its 5 nearest S (at first 2.60 to 3.01 Å away) move by up to 0.4 Å outwards and 0.1 Å inwards. Stiff modes rule the phonons' mean energy, so the Huang–Rhys factor is a lower bound. In our tests in GaN, this method's emission peaks were 0.15 to 0.9 eV too low.", "Br₂ is taken as no richer than at 1000 K and 1 bar, and all else is at 0 K. With the Fermi level less than 0.03 eV above the valence-band top, or less than 0.45 eV below the conduction-band bottom, its energy is below zero, so it would form until it had pushed the Fermi level back.", "At a charge of +3 it has in effect become S on Bi's site beside a vacancy of S. No barrier to that change was calculated, so a plain vacancy may persist, with other levels. Only the nearest neighbours are listed, so longer bonds may be left out. In such a compound of Bi, HSE06's gap may be too wide as well as too narrow, and the levels' depths err with it. The edges' error also passes into the formation energies of charged states, and of those with a shallow or localised carrier."], "on_the_method": {"known_error": "This sort of defect wasn't checked systematically, but donors' levels deeper than 0.1 eV were 0.4 eV from measured ones on average, and anion vacancies' 0.6 eV; formation energies were 0.5 eV off for Schottky and Frenkel pairs, nearly all in halides, and a like calculation of neutral oxygen vacancies was 0.8 eV off."}}, "run_times": {"this_property": ["Our DFT code, r²SCAN single point, 2 runs (10 atoms): 8 s (40 k-points) and 15 s (162 k-points) on 4 vCPUs (AMD EPYC).", "Our DFT code, HSE06 single point with band energies (10 atoms, 48 k-points, bands at 1 k-point): 42 s on 16 vCPUs (AMD EPYC).", "Our DFT code, r²SCAN single point with band energies (10 atoms, 96 k-points, bands at 4 k-points): 19 s on 4 vCPUs (Intel Xeon).", "Our DFT code, r²SCAN DFPT Γ-point phonons, permittivity and Born charges with their ground state (10 atoms, 60 k-points, further k-points of its own for the field's response): 53 s on 16 vCPUs (AMD EPYC).", "pydefect, finite-size charge corrections, 54 runs: 2 to 3 s each on 4 vCPUs, summing to 2.4 min.", "Its runs, timed or not, include those on the perfect crystal, and any on an element, but not those behind its hull of competing phases."]}}